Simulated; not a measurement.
{"material": "amorphous Ge₂₁Sn₉Se₆₅Te₅", "family": "infrared chalcogenide glasses", "design": {"base": "Se", "second": "Ge", "second_percent": 21, "third": "Te", "third_percent": 5, "fourth": "Sn", "fourth_percent": 9}, "nominal_atomic_percent": {"Ge": 21.0, "Se": 65.0, "Sn": 9.0, "Te": 5.0}, "method": "One cell of this glass, which learned potentials quenched from the melt and DFT then relaxed. One cell's values scatter about the glass's. The melts were cooled under a load, which was chosen to bring six trial glasses near their measured densities. So fast a quench leaves more disorder than a real glass has, and the composition may really crystallise or unmix. VASP then calculated the cells in r²SCAN+rVV10 at one k-point, without spin. A cell counts as relaxed if no force is over 0.15 eV/Å. A learned potential proposes how the ions follow a strain or a field, and directions in which it slides are pinned. That can leave one cell's modulus a fifth too high. The moduli are Voigt's averages, an upper bound. Neighbours are counted within 0.4 Å of the sum of their covalent radii but not across four-membered rings, and their means are over the atoms. The mean bond length averages each kind of bond's median. The formation energy is from the elements' crystals and molecules, whose runs had their own cutoff and k-meshes, with no correction. The electrons' responses are plain r²SCAN's. The spectrum is of independent electrons on a finer mesh, with the empty bands raised by HSE06's shift. Tauc's line is fitted where α is 100,000 to 400,000 per cm. The index is at 1550 nm, from that spectrum alone. The index leaves out the defects' absorption, below the Tauc gap or under 0.25 eV in r²SCAN. A nearly gapless cell's index can be a fifth from the others'.", "check_against_measurements": {"summary": "Against measurements on chalcogenide films and glasses, this method's mean error, and its root-mean-square error in a change, were: density 3% low and 4% (32 cases, and 1 with no value); Young's modulus 14% low and 20% (32 cases); index 7% high and 11% (18 cases); dielectric constant κ 4% high and 24% (8 cases, and 2 with no value); Tauc gap 22% low and 29% (27 cases). Over amorphous materials of all sorts, they were 1% high and 2% for 50 bond lengths, and 1% high and 13% for 53 coordination numbers. Between like materials the Tauc gap did no better than predicting no change. There were too few cases to judge dielectric constant κ. No formation energy or thermal conductivity was compared.", "properties": {"density": {"bar": "met", "least_change_taken_as_resolved": "10%"}, "Young's modulus": {"bar": "missed, with an error in a change of 20%, against a bar of 13% and 44% for predicting no change", "least_change_taken_as_resolved": "22%"}, "refractive index": {"bar": "missed, with an error in a change of 11%, against a bar of 3.5% and 22% for predicting no change", "least_change_taken_as_resolved": "13%"}, "mean bond length": {"bar": "missed, with an error in a change of 2.7% among films, against a bar of 2% and 22% for predicting no change", "least_change_taken_as_resolved": "4%"}, "mean coordination number": {"bar": "missed, with an error in a change of 13% (15% among films), against a bar of 10% and 69% for predicting no change", "least_change_taken_as_resolved": "17%"}}, "failed": {"Tauc gap, between like materials": "an error in a change of 29%, against a bar of 9% and 24% for predicting no change"}}, "atoms_in_the_cell": {"Ge": 21, "Se": 65, "Sn": 9, "Te": 5}, "density_g_per_cm3": 4.46, "youngs_modulus_gpa": 17.725, "mean_coordination": 2.6, "mean_bond_length_angstrom": 2.446, "formation_energy_ev_per_atom": -0.203, "bulk_modulus_gpa": 12.916, "shear_modulus_gpa": 6.971, "failures": [], "structure_from_the_learned_potential": {"cubic_cell_side_angstrom": 14.606, "positions_angstrom": {"Ge": [[0.41, 0.054, 14.07], [9.53, 9.476, 10.368], [10.267, 7.51, 3.117], [7.34, 7.722, 4.022], [11.454, 13.273, 2.7], [3.235, 11.269, 5.946], [8.7, 12.971, 0.328], [3.553, 14.235, 1.202], [10.23, 13.832, 7.505], [6.515, 3.424, 11.88], [4.651, 3.701, 8.613], [12.824, 0.687, 5.315], [7.024, 4.639, 6.03], [13.531, 7.307, 4.564], [11.863, 10.423, 3.461], [8.184, 12.581, 9.349], [5.242, 9.061, 0.907], [12.272, 8.55, 11.066], [4.707, 11.967, 8.569], [6.651, 0.598, 14.283], [1.133, 1.08, 10.943]], "Se": [[4.582, 14.259, 13.708], [11.322, 0.885, 3.513], [6.553, 7.901, 11.555], [5.983, 6.805, 5.713], [6.551, 2.963, 14.252], [11.33, 9.012, 1.635], [10.005, 11.84, 3.906], [8.987, 11.825, 7.237], [1.069, 3.098, 9.713], [1.626, 12.994, 0.659], [8.948, 0.906, 6.467], [12.899, 4.972, 12.486], [9.307, 8.602, 4.992], [12.587, 9.293, 5.442], [2.746, 11.927, 3.73], [2.01, 5.587, 14.081], [8.319, 6.424, 2.262], [1.428, 1.942, 13.127], [8.303, 10.635, 0.366], [3.977, 10.605, 10.311], [7.559, 1.661, 10.702], [0.262, 7.955, 2.657], [11.847, 5.824, 3.692], [12.483, 6.78, 9.498], [2.653, 12.874, 7.619], [2.927, 9.305, 1.014], [11.625, 10.474, 9.842], [3.704, 5.963, 3.2], [9.387, 4.966, 5.896], [10.016, 14.021, 9.863], [6.978, 3.947, 8.278], [2.872, 14.193, 10.644], [7.858, 10.984, 11.041], [8.128, 14.006, 12.883], [12.798, 2.865, 6.202], [3.107, 1.866, 1.941], [7.486, 14.45, 1.793], [4.31, 3.717, 11.008], [0.108, 4.067, 3.397], [8.163, 5.159, 11.765], [13.941, 13.216, 12.496], [5.498, 10.938, 6.542], [5.935, 9.5, 3.205], [13.483, 12.046, 2.909], [11.362, 3.174, 9.437], [0.197, 6.142, 6.222], [10.251, 8.127, 12.208], [3.564, 5.373, 7.397], [4.718, 12.987, 2.875], [3.955, 1.647, 7.535], [13.522, 0.163, 10.798], [11.037, 13.236, 0.384], [10.862, 2.119, 13.349], [0.419, 9.938, 8.1], [1.809, 6.487, 10.197], [1.913, 9.295, 6.0], [6.086, 10.794, 14.165], [5.851, 6.891, 0.101], [0.474, 0.209, 4.695], [13.472, 0.995, 0.983], [6.129, 13.775, 9.177], [6.08, 3.179, 4.526], [14.107, 8.939, 12.513], [12.485, 13.52, 6.848], [8.751, 7.996, 8.615]], "Sn": [[0.317, 6.512, 12.305], [1.557, 11.832, 10.193], [0.101, 7.478, 8.486], [9.612, 3.086, 11.278], [10.351, 2.928, 7.098], [3.461, 3.661, 5.209], [1.473, 5.741, 2.01], [0.668, 1.705, 2.626], [3.109, 8.61, 3.573]], "Te": [[4.337, 7.21, 12.696], [12.521, 5.451, 0.389], [1.378, 1.961, 7.486], [6.256, 8.052, 9.039], [10.27, 3.81, 0.481]]}}, "structure_relaxed_by_dft": {"cubic_cell_side_angstrom": 14.603, "positions_angstrom": {"Ge": [[0.365, 14.588, 14.142], [9.568, 9.492, 10.393], [10.268, 7.431, 2.951], [7.31, 7.599, 3.828], [11.44, 13.233, 2.817], [3.187, 11.272, 5.863], [8.631, 13.017, 0.461], [3.522, 14.2, 1.205], [10.174, 13.81, 7.621], [6.557, 3.505, 11.932], [4.729, 3.85, 8.646], [12.817, 0.635, 5.478], [7.107, 4.663, 6.032], [13.519, 7.219, 4.475], [11.843, 10.343, 3.458], [8.136, 12.537, 9.501], [5.189, 9.156, 0.872], [12.364, 8.599, 11.043], [4.681, 11.971, 8.525], [6.611, 0.685, 14.341], [1.058, 1.061, 11.007]], "Se": [[4.537, 14.365, 13.704], [11.322, 0.832, 3.665], [6.405, 7.657, 11.205], [5.949, 6.727, 5.529], [6.543, 3.053, 14.314], [11.332, 9.023, 1.553], [9.998, 11.754, 3.993], [8.966, 11.763, 7.396], [1.011, 3.095, 9.795], [1.65, 12.893, 0.612], [8.879, 0.88, 6.555], [13.104, 4.924, 12.414], [9.276, 8.439, 4.857], [12.507, 9.141, 5.41], [2.682, 11.938, 3.664], [2.243, 5.84, 13.881], [8.336, 6.37, 2.036], [1.345, 1.892, 13.21], [8.249, 10.677, 0.457], [3.894, 10.587, 10.237], [7.558, 1.691, 10.791], [0.268, 7.837, 2.603], [11.864, 5.731, 3.495], [12.487, 6.826, 9.448], [2.631, 12.888, 7.577], [2.874, 9.346, 1.02], [11.676, 10.54, 9.867], [3.539, 5.75, 2.927], [9.482, 4.997, 5.956], [9.95, 14.029, 9.976], [7.044, 4.225, 8.349], [2.795, 14.162, 10.675], [7.947, 10.977, 11.241], [8.13, 14.058, 12.985], [12.766, 2.826, 6.327], [3.013, 1.793, 2.031], [7.362, 14.5, 1.884], [4.371, 3.896, 11.053], [0.13, 3.929, 3.623], [8.309, 5.151, 11.843], [13.856, 13.17, 12.56], [5.477, 11.007, 6.457], [5.879, 9.415, 3.161], [13.467, 11.985, 2.956], [11.366, 3.084, 9.483], [0.136, 6.061, 6.168], [10.351, 8.13, 12.204], [3.624, 5.43, 7.329], [4.714, 12.968, 2.88], [4.078, 1.715, 7.72], [13.451, 0.142, 10.873], [10.965, 13.32, 0.509], [11.1, 2.115, 13.334], [0.378, 9.972, 7.914], [1.857, 6.558, 9.971], [1.904, 9.252, 5.916], [6.065, 10.922, 14.183], [5.751, 7.057, 14.458], [0.453, 0.088, 4.872], [13.453, 0.868, 1.117], [6.095, 13.734, 9.247], [6.232, 3.087, 4.608], [14.249, 8.952, 12.428], [12.432, 13.461, 6.995], [8.68, 8.048, 8.651]], "Sn": [[0.48, 6.515, 12.14], [1.45, 11.849, 10.115], [0.07, 7.501, 8.354], [9.671, 3.043, 11.371], [10.295, 2.905, 7.165], [3.58, 3.684, 5.152], [1.175, 5.454, 1.725], [0.603, 1.593, 2.808], [3.012, 8.313, 3.477]], "Te": [[4.211, 7.703, 12.535], [12.762, 5.567, 0.303], [1.511, 2.052, 7.552], [6.226, 8.651, 8.845], [10.601, 3.754, 0.54]]}}, "run_times": ["melt and quench on a learned NEP in LAMMPS, and an anneal on PET-MAD-S 1.6, 6 runs (100 atoms): 1,240 to 1,311 s each on 4 vCPUs (AMD EPYC).", "r²SCAN+rVV10 relaxation in VASP, 6 runs (100 atoms): 534 to 1,262 s each on 16 vCPUs (AMD EPYC).", "r²SCAN response to a field in VASP, 4 runs (100 atoms): 1,930 to 3,535 s each on 16 vCPUs (AMD EPYC).", "r²SCAN+rVV10 elastic constants in VASP, 6 runs (100 atoms): 931 to 1,303 s each on 16 vCPUs (AMD EPYC).", "HSE06 levels in VASP, 4 runs (100 atoms): 247 to 294 s each on 16 vCPUs (AMD EPYC).", "r²SCAN optical spectrum in VASP, 4 runs (100 atoms): 627 to 743 s each on 16 vCPUs (AMD EPYC).", "r²SCAN+rVV10 force constants in VASP, 3 runs (100 atoms): 628 to 682 s each on 16 vCPUs (AMD EPYC)."]}